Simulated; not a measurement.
{"formula": "Sc2MgCoC", "space_group": "P4/mmm", "property": "relaxed structure and formation energy", "method": {"name": "r²SCAN", "program": "dft", "known_error": "On magnetic metals in our tests, it missed measured formation enthalpies by 0.08 eV per atom and volumes by 2% on average. Its competing phases and elements may have used any of our builds. Put on one zero, their energies agreed within 0.13 meV per atom in nine of ten, but about one magnetic run in fifty ended in another state."}, "notes": ["A learned potential took the relaxation's first steps, and DFT finished it. No distortion of lower symmetry was looked for, except any that an order of spins or orbitals brings, so the crystal may be unstable against one.", "The hull is built from a list of measured and predicted phases of these elements, in the same method. Most of those were relaxed by a learned potential and then loosely by DFT, which in a few left the potential's cell as it was.", "In our tests the cohesive energies of 22 transition metals missed by 0.4 eV per atom on average, and a compound carries its elements' errors in proportion.", "The states at the Fermi level are averaged over about 0.1 eV.", "Our list of phases has no other structure of this formula, so none was compared.", "r²SCAN puts the magnetic metals Cr, Fe and Co too low in energy beside many of their compounds, so one that has been made can seem unstable, most of all where that element is among its competing phases. In our tests, the formation energies of CoSb, Co₂P, Zr₂Co, HfCo₂, FeGe, FeSi and Cr₃Si lay about 0.1 to 0.2 eV per atom above measured ones, but those of Pt's alloys with Cr or Fe (CrPt₃, FePt, FePt₃ and Fe₃Pt) lay about as far below.", "r²SCAN can give a metal moments that are too large, or that the real one lacks, and can choose the wrong order."], "structure": {"cell": {"a": 4.658, "c": 3.67}, "sites": [["Sc", "2e", 0, 0.5, 0.5], ["Mg", "1a", 0, 0, 0], ["Co", "1c", 0.5, 0.5, 0], ["C", "1d", 0.5, 0.5, 0.5]], "relaxed_in": "r²SCAN", "before_relaxation": {"source": "a calculated one from the Alexandria database", "space_group": "P4/mmm", "cell": {"a": 4.652, "c": 3.69}, "sites": [["Sc", "2e", 0, 0.5, 0.5], ["Mg", "1a", 0, 0, 0], ["Co", "1c", 0.5, 0.5, 0], ["C", "1d", 0.5, 0.5, 0.5]]}}, "values": {"formation_energy_eV_per_atom": -0.27, "energy_above_hull_meV_per_atom": 127, "cohesive_energy_eV_per_atom": 4.69, "band_gap_eV": 0.0, "states_at_fermi_level_per_eV_per_atom": 0.41, "unenhanced_sommerfeld_coefficient_mJ_per_K2_per_mol_of_atoms": 0.97, "density_g_per_cm3": 3.86, "volume_Å3_per_atom": 15.93, "magnetic_order": "antiferromagnetic", "kind_of_order_is_decided_in_this_method": true, "net_moment_μB_per_formula_unit": 0.0, "dimensions_of_bonding": 3, "is_polar": false, "nearest_neighbours_Å": {"Co–C": 1.83, "Sc–C": 2.33, "Sc–Mg": 2.97}, "neighbours": {"Sc": "2 C at 2.33 Å (180° apart), 4 Mg at 2.97 Å, 4 Co at 2.97 Å and 6 Sc (4 at 3.29 and 2 at 3.67 Å)", "Mg": "8 Sc at 2.97 Å and 4 Co at 3.29 Å", "Co": "2 C at 1.83 Å (180° apart), 8 Sc at 2.97 Å and 4 Mg at 3.29 Å", "C": "2 Co at 1.83 Å (180° apart) and 4 Sc at 2.33 Å [CCo₂Sc₄ octahedron]"}, "shortest_distances_of_other_pairs_Å": {"Mg–Mg": 3.67, "Co–Co": 3.67}, "lowest_mixture_of_other_formulas": [{"formula": "Sc4C3", "space_group": "I-43d", "share_of_atoms": 0.35, "formation_energy_eV_per_atom": -0.641, "structure_is_from": "the Materials Project"}, {"formula": "ScCo2", "space_group": "Fd-3m", "share_of_atoms": 0.3, "formation_energy_eV_per_atom": -0.275, "structure_is_from": "the Materials Project"}, {"formula": "Sc2MgC", "space_group": "R-3m", "share_of_atoms": 0.2, "formation_energy_eV_per_atom": -0.452, "structure_is_from": "Alexandria"}, {"formula": "Mg", "share_of_atoms": 0.15}], "energy_above_that_mixture_meV_per_atom": 127}, "notes_on_the_results": {"notes": ["The formation energy is relative to hcp Sc (ferromagnetic in r²SCAN, unlike the real metal; the moments lower that metal by about 40 meV per Sc atom), hcp Mg, ferromagnetic fcc Co (lower in r²SCAN than its usual form) and graphite."]}, "run_times": {"relaxation_and_ground_state": ["The learned potential PET-OMat, first guess at the structure, which DFT may not use (5 atoms): 10 s on 4 vCPUs (Intel Xeon).", "r²SCAN single point, 9 runs: from 5 s (5 atoms, 384 k-points, light settings) to 29 s (10 atoms, 192 k-points, spin-polarised, light settings) on 4 vCPUs (AMD EPYC), summing to 1.9 min.", "r²SCAN single point, 3 runs (spin-polarised): from 7 s (20 atoms, 128 k-points, light settings) to 12 s (10 atoms, 576 k-points) on 16 vCPUs (AMD EPYC), summing to 28 s.", "r²SCAN relaxation (5 atoms, 448 k-points, spin-polarised, 5 steps): 16 s on 4 vCPUs (AMD EPYC).", "r²SCAN relaxation, 2 runs (10 atoms, 256 k-points, spin-polarised): 15 s (4 steps) and 21 s (6 steps) on 16 vCPUs.", "r²SCAN single point (10 atoms, 192 k-points, spin-polarised, light settings): 3.3 min on 4 vCPUs (AMD EPYC).", "r²SCAN single point with band energies (10 atoms, 576 k-points, bands at 129 k-points, spin-polarised): 17 s on 16 vCPUs (AMD EPYC).", "Together these used 44 vCPU-minutes."]}}